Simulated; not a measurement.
{"formula": "Na3Np2MoN6", "space_group": "C2/m", "property": "relaxed structure and formation energy", "method": {"name": "r²SCAN", "program": "dft", "known_error": "On compounds of Pa to Cm in our tests, with or without rVV10, it missed over 50 measured formation enthalpies by 0.07 to 0.08 eV per atom and 147 volumes by 2.2% on average."}, "notes": ["A learned potential took the relaxation's first steps, and DFT finished it. No distortion of lower symmetry was looked for, except any that an order of spins or orbitals brings, so the crystal may be unstable against one.", "The values with spin–orbit coupling rest on a further run, with no atom moved and the spins started along c. All the others leave it out. With Pa to Cm we haven't tested the coupling's effect on the formation energy against measurement, and it can differ much between functionals and between programs.", "The hull is built from a list of measured and predicted phases of these elements, in the same method. Most of those were relaxed by a learned potential and then loosely by DFT, which in a few left the potential's cell as it was.", "In our tests the cohesive energies of 22 transition metals missed by 0.4 eV per atom on average, and a compound carries its elements' errors in proportion.", "In our tests the cohesive energies of Th to Cm missed by up to 1 eV per atom.", "A label such as Na1 counts that element's sites, in the structure's order.", "The formation energy is relative to bcc Na, α-Np, bcc Mo and N₂ molecules.", "Our list of phases has no other structure of this formula, so none was compared.", "A partly filled 5f shell has several states in r²SCAN, and a calculation can end in one that is up to 0.1 eV per atom above the lowest, with another gap and another ranking of the magnetic orders.", "The moments on neptunium are the spins alone, without the orbital moment, which opposes the spin and is usually as large or larger. The real moments on neptunium, and their order, may be quite different, or they may vanish.", "Neptunium has no stable isotope, so this crystal is radioactive.", "Its two gaps alone don't show whether spin–orbit coupling has inverted the bands.", "r²SCAN can choose the wrong magnetic order, or give one to a crystal that really has none."], "caution": "Some of these results are doubtful; see the notes after them.", "structure": {"cell": {"a": 5.744, "b": 9.954, "c": 5.934, "beta": 108.61}, "sites": [["Na", "2a", 0, 0, 0], ["Na", "4g", 0, 0.3411, 0], ["Np", "4h", 0, 0.1669, 0.5], ["Mo", "2d", 0, 0.5, 0.5], ["N", "4i", 0.2383, 0, 0.6896], ["N", "8j", 0.2246, 0.3382, 0.6902]], "relaxed_in": "r²SCAN", "before_relaxation": {"source": "a calculated one from the Alexandria database", "space_group": "C2/m", "cell": {"a": 5.758, "b": 9.979, "c": 5.992, "beta": 108.51}, "sites": [["Na", "2a", 0, 0, 0], ["Na", "4g", 0, 0.3403, 0], ["Np", "4h", 0, 0.1668, 0.5], ["Mo", "2d", 0, 0.5, 0.5], ["N", "4i", 0.2378, 0, 0.6884], ["N", "8j", 0.2245, 0.338, 0.6888]]}}, "values": {"formation_energy_eV_per_atom": -0.914, "energy_above_hull_meV_per_atom": 50, "cohesive_energy_eV_per_atom": 4.77, "band_gap_eV": 0.14, "gap_is_direct": true, "least_direct_gap_eV": 0.14, "density_g_per_cm3": 7.47, "volume_Å3_per_atom": 13.4, "magnetic_order": "antiferromagnetic", "kind_of_order_is_decided_in_this_method": false, "net_moment_μB_per_formula_unit": 0.0, "formation_energy_with_spin_orbit_eV_per_atom": -0.944, "band_gap_with_spin_orbit_eV": 0.17, "dimensions_of_bonding": 3, "is_polar": false, "nearest_neighbours_Å": {"Mo–N": 2.15, "Np–N": 2.22, "Na–N": 2.53}, "neighbours": {"Na1": "6 N (4 at 2.57 and 2 at 2.62 Å) [NaN₆ octahedron, angles 78 to 102°]", "Na2": "6 N (2 at 2.53, 2 at 2.56 and 2 at 2.69 Å) [NaN₆ octahedron, angles 79 to 103°]", "Np": "6 N at 2.22 Å, 3 Np (2 at 3.31 and 1 at 3.32 Å) and 3 Mo at 3.32 Å [NpN₆ octahedron, angles 79 to 99°]", "Mo": "6 N at 2.15 Å and 6 Np at 3.32 Å [MoN₆ octahedron, angles 83 to 97°]", "N1": "1 Mo at 2.15 Å, 2 Np at 2.22 Å and 3 Na (2 at 2.53 and 1 at 2.62 Å)", "N2": "1 Mo at 2.15 Å, 2 Np at 2.22 Å and 3 Na (1 at 2.56, 1 at 2.57 and 1 at 2.69 Å)"}, "shortest_distances_of_other_pairs_Å": {"Na–Na": 3.16, "Na–Mo": 3.36, "Na–Np": 3.4}, "lowest_mixture_of_other_formulas": [{"formula": "Na3MoN3", "space_group": "Cc", "share_of_atoms": 0.583, "formation_energy_eV_per_atom": -0.545, "structure_is_from": "the Materials Project"}, {"formula": "Np2N3", "space_group": "Ia-3", "share_of_atoms": 0.417, "formation_energy_eV_per_atom": -1.549, "structure_is_from": "the Materials Project"}], "energy_above_that_mixture_meV_per_atom": 50}, "notes_on_the_results": {"notes": ["Through its 6 N, each Na shares edges with 6 Na, 4 Np and 2 Mo, and corners with 4 Np and 2 Mo. Through its 6 N, Np shares edges with 6 Na, 3 Np and 3 Mo, and corners with 6 Na. Through its 6 N, Mo shares edges with 6 Na and 6 Np, and corners with 6 Na.", "The magnetic order is undecided, since the lowest states are too close to rank with confidence.", "The gap depends on the order: in r²SCAN and on the same k-points, another state, with a net moment of 5.0 μB per formula unit, has a gap that is 0.07 eV narrower.", "Its gap is called direct or indirect in the zone of the magnetic cell, which is twice as large as the crystal's primitive cell and folds its bands. r²SCAN puts the filled 5f levels of neptunium too high and the empty ones too low, so the real gap may be much wider than r²SCAN's."]}, "run_times": {"relaxation_and_ground_state": ["The learned potential PET-OMat, first guess at the structure, which DFT may not use (12 atoms): 10 s on 4 vCPUs (AMD EPYC).", "r²SCAN single point, 8 runs (12 atoms): from 21 s (80 k-points, light settings) to 88 s (80 k-points, spin-polarised, light settings) on 4 vCPUs (Intel Xeon), summing to 6.7 min.", "r²SCAN single point, 29 runs (spin-polarised): from 11 s (24 atoms, 40 k-points, light settings) to 3.3 min (48 atoms, 24 k-points, light settings) on 16 vCPUs (Intel Xeon), summing to 23 min.", "r²SCAN relaxation, 2 runs (spin-polarised): 49 s (12 atoms, 5×5×5 k-mesh, 6 steps) and 19 min (24 atoms, 140 k-points, 10 steps) on 16 vCPUs (Intel Xeon).", "r²SCAN single point with band energies, 7 runs (24 atoms, spin-polarised): from 35 s (40 k-points, bands at 16 k-points) to 3.4 min (147 k-points, bands at 118 k-points) on 16 vCPUs (Intel Xeon), summing to 12 min.", "r²SCAN+SOC single point with band energies, 2 runs (24 atoms, 40 k-points): 6.3 min (bands at 16 k-points) and 45 min (with a search for the band edges over many further k-points) on 16 vCPUs (Intel Xeon).", "Together these used 29 vCPU-hours."]}}